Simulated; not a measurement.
{"formula": "BaMn2Bi2", "space_group": "I4/mmm", "property": "refractive index and optical absorption", "method": {"name": "r²SCAN+rVV10 by independent particles, moved to HSE06's gap, without excitons, local fields, phonons or spin–orbit coupling", "program": "dft", "known_error": "In our test on PbTe, whose gap spin–orbit coupling nearly closes, this method falsely made it a solar cell of 28% efficiency."}, "notes": ["Spin–orbit coupling, which is left out, may change the gap and this spectrum.", "HSE06 can hold up moments and open a false gap in a compound that is really a metal, as many with one d electron or a mixed valence are.", "The onsets share the error of HSE06's gap. In our tests on 44 magnetic insulators of 3d metals, HSE06 missed the measured gap, mostly an edge of absorption, by 0.7 eV on average, and was usually too wide.", "The remaining notes are on the crystal's structure and ground state.", "The ground state's two gaps alone don't show whether spin–orbit coupling has inverted the bands.", "Without spin–orbit coupling, the gap in r²SCAN+rVV10 of a compound of Pb, Bi or Po can be far wider than the real one, as it is in PbTe and Bi₂Te₃.", "With spin–orbit coupling a gap in r²SCAN+rVV10 is usually too narrow, unless the bands are inverted, so it needn't be nearer the real one than the gap without.", "r²SCAN+rVV10 can choose the wrong magnetic order, or give one to a crystal that really has none."], "caution": "Some of these results are doubtful; see the notes after them.", "structure": {"cell": {"a": 4.479, "c": 14.611}, "sites": [["Ba", "2a", 0, 0, 0], ["Mn", "4d", 0, 0.5, 0.25], ["Bi", "4e", 0, 0, 0.3679]], "relaxed_in": "r²SCAN+rVV10", "starting_structure": "a calculated one from the Materials Project"}, "values": {"refractive_index_at_long_wavelengths": 3.76, "electronic_permittivity": 14.1, "refractive_index_at_589_nm": 4.54, "refractive_index_at_589_nm_by_polarisation": {"across c": 4.25, "along c": 5.2}, "birefringence_at_long_wavelengths": 0.288, "birefringence_at_589_nm": 0.949, "abbe_number": null, "onset_of_direct_absorption_at_1_per_μm_eV": 1.04, "onset_above_band_gap_eV": 0.36, "onset_of_direct_absorption_at_10_per_μm_eV": 1.44, "direct_absorption_at_589_nm_per_μm": 29, "efficiency_of_an_ideal_solar_cell_0.5_μm_thick_by_direct_absorption_percent": 17.3}, "ground_state": {"method": "r²SCAN+rVV10", "program": "dft", "energy_above_hull_meV_per_atom": 0, "magnetic_order": "antiferromagnetic"}, "notes_on_the_results": {"notes": ["Spin–orbit coupling takes much of r²SCAN+rVV10's gap, so this spectrum, which lacks it, may be far from the real one.", "Every transition is moved up by 0.28 eV, which makes the least direct gap 0.89 eV, as in HSE06. The band gap in HSE06 is 0.68 eV, and without phonons nothing is absorbed between the two.", "The transition across r²SCAN+rVV10's least direct gap, at Γ, is forbidden or nearly so: its Kane energy 2|p|²/m is under 0.01 eV. The first transition at that point whose mean Kane energy is 1 eV or more lies 0.31 eV higher.", "Some polarisation reaches 1 per μm at 1.03 eV, and at 1.17 eV all of them do, a spread of 0.14 eV. By axis, it is first reached at 1.03 eV across c and 1.17 eV along c.", "Up to 8 eV, the mean ε₂, smoothed, has a peak of 18 at 2.4 eV.", "Light of 589 nm lies above the direct gap, so the index there is the real part of a complex one, which we haven't tested and which can change fast with the wavelength. The mean index doesn't rise from 656 nm to 486, where it is 4.35 and 3.70, so it has no Abbe number.", "Sunlight (AM1.5G) offers 61.1 mA/cm² above the band gap of 0.68 eV, of which a film 500 nm thick on a mirror, with no reflection at its front, absorbs 47.1 by direct transitions. With only the radiative loss of a perfect absorber with that gap, a film's efficiency would be 17.3%.", "In a magnet one shift for all transitions is crude, and those within an ion's own shell, which colour many such crystals, are missing. With Bi, spin–orbit coupling could lower the edge by as much as 1.2 eV. If p, d or f levels of Bi form a band edge, spin–orbit coupling mixes them, which can brighten a weak or forbidden transition, though not one that parity forbids, and can shrink the spread between polarisations."]}, "run_times": {"this_property": ["HSE06 single point with band energies (5 atoms, 75 k-points, bands at 7 k-points, spin-polarised): 46 s on 16 vCPUs (AMD EPYC).", "HSE06 single point (5 atoms, 75 k-points, spin-polarised): 37 s on 16 vCPUs (AMD EPYC).", "r²SCAN+rVV10 single point with independent-particle optics, 2 runs (5 atoms, 288 k-points, spin-polarised): 41 s (1 k-point for the optics, 24 empty bands) and 6.7 min (42 empty bands) on 4 vCPUs (AMD EPYC).", "Together these used 52 vCPU-minutes."]}}